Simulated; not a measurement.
{"formula": "Sr2Pd2Ga3", "space_group": "C2/m", "property": "electric field gradients and quadrupole couplings", "method": {"name": "r²SCAN", "program": "our DFT code", "known_error": "In our tests on 74 crystals, 83 quadrupole couplings of various elements lay typically 10% from the measured ones, and within 25% four times in five, though small ones can be far off."}, "notes": ["The gradients are for atoms at rest. Vzz is the tensor's principal value of largest size. A coupling is the size of eQVzz/h, for the isotope's tabulated quadrupole moment Q (Stone, IAEA, INDC(NDS)-0833, 2021). A site's number counts its element's sites in the structure's order.", "The gradient at Pd is what is left of large parts that cancel. In our repeats of gradients over 0.3 × 10²¹ V/m² that passed our other checks, our DFT code's and VASP's sizes differed by over a quarter at 3 of 36 sites of Pd and 12 of 55 of Pt."], "caution": "Some of these results are doubtful; see the notes after them.", "values": {"sites": {"Sr": {"Vzz_1e21_V_per_m2": -8.66, "asymmetry": 0.58, "isotope": "87Sr", "quadrupole_coupling_size_MHz": 63.9, "highest_NQR_line_MHz": 10.4}, "Pd": {"Vzz_1e21_V_per_m2": 8.86, "asymmetry": 0.61, "isotope": "105Pd", "quadrupole_coupling_size_MHz": 141, "highest_NQR_line_MHz": 39.9}, "Ga1": {"Vzz_1e21_V_per_m2": -11.0, "asymmetry": 0.94, "Vzz_axis": "along b", "isotope": "69Ga", "quadrupole_coupling_size_MHz": 45.5, "highest_NQR_line_MHz": 25.9}, "Ga2": {"Vzz_1e21_V_per_m2": 4.75, "asymmetry": 0.58, "Vzz_axis": "at 71° to its shortest bond (to Pd)", "isotope": "69Ga", "quadrupole_coupling_size_MHz": 19.6, "highest_NQR_line_MHz": 10.4}}}, "structure": {"cell": {"a": 11.204, "b": 4.154, "c": 7.668, "beta": 119.97}, "sites": [["Sr", "4i", 0.365, 0, 0.2409], ["Pd", "4i", 0.3738, 0, 0.7993], ["Ga", "2a", 0, 0, 0], ["Ga", "4i", 0.1559, 0, 0.4393]], "relaxed_in": "r²SCAN", "starting_structure": "a calculated one from the Alexandria database"}, "ground_state": {"method": "r²SCAN", "program": "our DFT code", "energy_above_hull_meV_per_atom": 40, "magnetic_order": "none"}, "notes_on_the_results": {"notes": ["By Löwdin's projections, Ga1's p orbital along the axis of Vzz holds 0.89 electrons, and the two across it 0.70 each on average; Ga2's p orbital along the axis of Vzz holds 0.71 electrons, and the two across it 0.75 each on average. These counts move charge from anions to cations, so they compare only between sites with like neighbours, and to about 0.03 electron. In our tests an imbalance of under 0.2 electron followed the gradient poorly.", "At Sr and Pd, a coarser mesh of k-points may change the gradient by up to a quarter, or by 0.04 × 10²¹ V/m² where it is small.", "Where the asymmetry is near 1, Vzz's sign and axis say little."]}, "run_times": {"this_property": ["Our DFT code, r²SCAN single point with electric field gradients, 2 runs (7 atoms): 15 s (1,344 k-points) and 30 s (2,673 k-points) on 16 vCPUs (AMD EPYC).", "Our DFT code, r²SCAN single point (7 atoms, 672 k-points): 14 s on 16 vCPUs (AMD EPYC).", "Together these used 16 vCPU-minutes."]}}